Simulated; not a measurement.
{"film": "Ru", "face": "Ru(0001)", "precursor": "Ru(EtCp)(dmpd)", "co_reactants": ["O2", "CH3OH"], "abbreviations": {"dmpd": "2,4-dimethylpentadienyl, C7H11", "Hdmpd": "2,4-dimethyl-1,3-pentadiene, C7H12", "EtCpH": "1-ethylcyclopentadiene, C7H10", "EtCp": "ethylcyclopentadienyl, C7H9"}, "about": "A calculated cycle of thermal atomic layer deposition (ALD), in growth on one face of the film itself, so it says nothing of nucleation on another material. Its values are calculated, and use a measurement only where they say so. The precursor and the process may never have been tried, and volatility wasn't calculated. * marks an adsorbed species, (g) a gas and (s) a solid. Formulas show which atoms are joined, and no multiple bonds.", "caveat": "In rev-vdW-DF2's tests of this slab with Cl, CO and an adatom, a finer k-mesh than the energies' moved an energy of adsorption by up to 0.01 eV (0.5%), a wider cell (where the site was the same) by 0.01 eV (0.6%), and more held layers by 0.07 eV (3.3%), where the percentages are of those energies' mean size.", "series": ["Thermal ALD on Ru(0001) with O2 and then CH3OH, in which the metal's precursor changes", "Thermal ALD on Ru(0001) from Ru(EtCp)(dmpd), in which the co-reactant changes", "Thermal ALD from Ru(EtCp)(dmpd) and O2 and then CH3OH, in which the film or its face changes"], "conditions": "Ru(EtCp)(dmpd) at 10 Pa for 2 s, then O2 at 100 Pa for 10 s, then CH3OH at 100 Pa for 10 s, each followed by 5 s in vacuum.", "method": {"slab": "The slab was cut from the crystal at rev-vdW-DF2's lattice (a = 2.711, c = 4.276 Å), and is 6.4 Å thick, with its lowest 50% of atoms held.", "dft": "Plane-wave PAW DFT in our DFT code. Each adsorbed fragment and each step was calculated alone on a slab about 11 to 14 Å wide. Learned potentials proposed poses and paths, and rev-vdW-DF2 gave the structures and the adsorbates' harmonic vibrations. r²SCAN+rVV10, optB88-vdW and RPBE are single points on those. optB88-vdW is close kin to rev-vdW-DF2, so their agreement shows little. RPBE has no dispersion, and can leave a molecule unbound on those structures, which acts as a false barrier to its landing, so its kinetics means little for bulky precursors.", "network": "The steps were listed by rule: the loss of each ligand, the scissions of small fragments, chosen transfers of H and of ligands, and the ways to volatile products. A step outside that list may be faster. A metal complex or silane that any of our cycles doses is taken only in the pose in which it lands, even where a step makes it on the face. Some have a form that is lower by 0.2 to about 2 eV, so such a step can be far too slow. A larger ligand breaks down only by the one or two routes that a rough search with the learned potential PET-MAD found easiest, and takes H in one order. That choice matters: for one Ru precursor, adding other cycles' carbon fragments cut the growth 7 to 600 times, and the precursor's own deposition thousands of times.", "rates": "Harmonic transition-state theory, on the adsorbates' own modes less a saddle's lowest, with those under 50 cm⁻¹ raised to that, and ideal gases with their full entropy. There's no tunnelling, and equivalent paths count once. Diffusion and a molecule's landing in its adsorbed state are assumed to have no barrier. An atom joins or leaves a solid, with no barrier, as a bare adatom. On a flat face a lone one usually lies well above the solid, so the last ligand may leave more easily at a real step or island. A metal atom can also do so with one of the face's O, as at a kink, and in a further run with one halogen. Either can give etching, which may or may not be real. Where DFT's layers of a compound film's own elements, or of Al or Zn, gather into islands, atoms also pass straight between those and the solids, which can speed etching as well as growth, though a step's values are a lone adatom's. Other atoms first have to leave theirs.", "simulation": "Our own mean-field rate equations, with 15 sites a nm² and nothing fitted to measurements, ran from the clean face for up to 100 cycles. Residues can go on building up for thousands, so even a growth that isn't marked as still changing may later fall, or stop. By-products never return, one with a metal, Si or B but no C or H leaves no faster than its vapour pressure in that functional allows (where it isn't also a reactant, and the calculated solids and 100 Pa of O2 can make it up; RPBE's is often many powers of ten above the others', and can give false etching), and the face keeps its structure. In a cycle, residues stay on top and block the face, and a solid that their chemical potentials favour is only noted. The precursor was also run by itself, on the steps that all its cycles on this face share, and once more with its metal's carbides, nitrides, oxides and phosphides free to grow and one atomic layer of the film within reach. Any carbon of its own can also become graphite, with no barrier, in a third such run, and in no other. In those three its own O, and its N except on a nitride, are crowded as its other fragments are. No other solid has a surface of its own, so the model can miss the growth of an oxide that ends a real window. The cycles ended sooner only where they repeated exactly, or were very slow to integrate. Any others are marked as still changing if their deposit varied by over 5% plus 0.005 atoms a nm² in the last 30, unless they swing. A swing's mean can depend on the time steps. Bare foreign adatoms that are under 1e-20 a site name no solid, unless the face also holds islands of them, or bare carbon chains.", "crowding": "A fragment's binding weakens as in DFT's layers of it, or of one with the same two or more atoms other than H, and steeply beyond the densest, which a small cell can make too sharp for a large ligand. Any other, and NH3, is raised by the layer's spreading pressure times its van der Waals footprint, and if it's volatile by at most its binding. Any attraction in DFT's layers is left out, unless single atoms gather into islands. A gas with a calculated vapour pressure counts as volatile above 1e-4 Pa, a sharp switch that can itself start or stop the growth. Only this cycle's own layers lend their curves, so another cycle on this face may crowd the same fragment differently. A molecule that may lie on top of the layer takes almost no room, so one that evaporates slowly can pile up past a layer. A metal complex's saddle is raised as its reactants are, and any other by the mean of its two sides. There are no hydrogen bonds between unlike species, so NH3 and H2O are hindered too much. In 5678 of our rev-vdW-DF2 calculations of a fragment or a saddle in a layer of another, made after this rule was chosen, the mean rise was 0.52 eV, and 0.80 eV by this rule, whose mean error was 0.50 eV (77% of the rises' mean size). 40% of those layers were of O, CO, Cl or F, and 75% on pure metals. A full layer can jam, since a step's products need their whole size in it, which can give a false lack of growth. Growth can be very sensitive to those sizes: making one residue 7% smaller cut one cycle's a hundredfold, and giving fragments that differ only in H their own sizes, in place of one, moved some onsets by over 200 K, in several functionals alike. The model also assumes that H crowds only H, that bare metal atoms crowd only each other, that a co-reactant's own O, N, halogen, Si, B, Al or Zn species crowd only each other (but for O beside a halide or oxide precursor), and that all the rest crowd each other. In DFT's layers those groups do crowd each other. The assumption stands in for a real layer's defects and for reactions on top of it, so the groups' amounts can add up to more than a real face holds. One further run has a single group. Where a layer was calculated in two cells, and its lone fragment binds more strongly in the wider one than in the narrower, that gain is left out, as is any smaller repulsion."}, "checks_against_measurements": ["This model missed our pass mark against published processes (70% of each outcome right, and temperatures within 50 K, better than guessing their median and 75% in order). So did an earlier version, whose cases guided its changes. It ran at its own doses, on flat faces, and is fitted to no case, but wasn't built blind to any. Growth counted, self-limited or not, at any temperature that the paper tried, unless one foreign solid stayed favoured. The figures are rev-vdW-DF2's. Its new cases are too few for a pass. Of 6 processes that grew the metal, it grew it in 3, but all of those are just old cases with one more dose. In 6 that grew an oxide or a nitride, it grew no metal, but nothing else either. For 7 precursors, its temperatures of decomposition were a mean 219 K from the published ones (42% of the absolute temperature; +162 K with its sign), or 120 K (23%; +40 K) if their carbon can become graphite, against 85 K for guessing their median. Many of the published ones are only upper bounds, and one is disputed. On the old cases, which are no test of the changes, it grew the metal in 19 of the 24 that did (RPBE in 4, and rev-vdW-DF2 in 2 if every adsorbate crowds every other), and wrongly in 3 of the 11 that didn't. It was off by 78 K (16%; +58 K) in 18 lowest reported temperatures of growth, against 47 K for guessing, and by 267 K (50%; +255 K) in 8 of decomposition, or 126 K (24%; +37 K) with graphite, against 86 K. Temperatures outside 50 to 650 °C count as those ends, and without graphite 9 of the 15 precursors didn't decompose below 650 °C. Most of the processes that grew the metal burn the ligands of Ru, Rh or Ir, and none confirms the model's growth from a chloride, or of a silicide or an aluminide.", "Against the tabulated enthalpies of 26 whole reactions of 12 precursors (halides, carbonyls and RuO₄), for each molecule of precursor, the mean absolute error was 1.57 eV (47% of the mean size) in rev-vdW-DF2, 1.59 (47%) in r²SCAN+rVV10, 1.94 (57%) in optB88-vdW and 1.76 (52%) in RPBE. Every one was too far uphill in every method, so the methods' spread doesn't show this error. VASP repeated three of them in all but RPBE, and was a further 0.05 to 0.36 eV uphill (2% to 13% of the error). In rev-vdW-DF2, 93 differences between them of over 0.3 eV (5.1 on average) were 15% off, and 95% had the right sign. So rev-vdW-DF2 missed our pass mark (0.5 eV and 15%). For 3 that burn two precursors' ligands, the mean absolute error was 5.53 eV (8.9% of the mean size) in rev-vdW-DF2, 4.46 (7.1%) in r²SCAN+rVV10, 5.67 (9.1%) in optB88-vdW and 4.88 (7.8%) in RPBE. So rev-vdW-DF2 missed our pass mark (the same).", "Against 15 barriers of small molecules on Ru, Rh, Ir and NiAl, derived from measurements (three are those of functionals that match molecular beams, one of them RPBE), the mean absolute error was 0.41 eV (46% of the mean size) in rev-vdW-DF2, 0.50 (55%) in r²SCAN+rVV10, 0.35 (39%) in optB88-vdW and 0.16 (18%) in RPBE. On average rev-vdW-DF2 put the 7 from the gas 0.56 eV (77%) too low, the 5 splittings on the surface 0.29 eV (31%) too low and the 3 recombinations 0.28 eV (22%) too high. In rev-vdW-DF2, 29 differences between them of over 0.2 eV (0.87 on average) were 58% off, and 86% had the right sign. So rev-vdW-DF2 missed our pass mark (0.2 eV and 25%, with differences under 50% off and 85% right in sign). RPBE met it. Trends between faces are barely tested. No measured case had a halogen, a precursor or a large ligand, or was on Mo or a silicide.", "Against 9 binding energies of H, O and small molecules on Ru, Rh and Ir, derived from measurements, the mean absolute error was 0.33 eV (29% of the mean size) in rev-vdW-DF2, 0.49 (43%) in r²SCAN+rVV10, 0.33 (29%) in optB88-vdW and 0.29 (25%) in RPBE. In rev-vdW-DF2, all of them were too strong. RPBE's error is mostly that of NH₃ and two alkanes, which it binds too weakly or not at all. In rev-vdW-DF2, 7 differences between them of over 0.2 eV (0.61 on average) were 25% off, and 100% had the right sign. So rev-vdW-DF2 missed our pass mark (0.2 eV and 25%, with differences under 50% off and 85% right in sign). Trends between faces are barely tested. No measured case had a halogen, a precursor or a large ligand, or was on Mo or a compound."], "this_network": {"fragments": 129, "steps": {"with a saddle": 217, "with no saddle on their lowest proposed path": 4, "with an estimated top": 6}, "layers": 12}, "how_steps_are_given": "Each functional's list is the reaction energy and the barrier (electronic, in eV), and log10 of the rate constant per second at 200, 300 and 400 °C. All are for the bare face, and count from reactants that lie apart, so crowding changes them. A rate is the constant times each reactant's coverage, and a landing's is for one site at its dose's pressure. The bonds and the prefactor are rev-vdW-DF2's, and the prefactor goes with the electronic barrier at 300 °C. The lists of fastest steps rank only scissions, chosen transfers and desorption, and not additions or most other reverse steps, which may be faster.", "cycle": {"simulation": "rev-vdW-DF2's at 325 °C", "outcome": "self-limited growth", "its last cycle's balance for each Ru atom, to two figures, without traces but with side reactions, which an endless supply of gas can make huge": "Ru(EtCp)(dmpd)(g) + 300 CH3OH(g) + 22 O2(g) → Ru(s) + 30 CO2(g) + 280 CO(g) + 600 H2(g) + 0.74 H2O(g)", "route": "One closed route along that cycle's net flows, for one unit of Ru. Others run beside it, so its net reaction needn't be the balance. On balance this route takes up no CH3OH.", "net": {"reaction": "Ru(EtCp)(dmpd)(g) + 14 O2(g) → Ru(s) + 14 CO2(g) + 10 H2(g)", "electronic energy, and free energy at 200, 300 and 400 °C with each gas at 1 bar, in eV": {"rev-vdW-DF2": [-54.27, -60.6, -61.62, -62.68], "r²SCAN+rVV10": [-52.8, -59.13, -60.15, -61.2], "optB88-vdW": [-54.66, -60.99, -62.01, -63.06], "RPBE": [-53.98, -60.31, -61.33, -62.38]}, "agreement": "The functionals agree on the sign at 300 °C, where they differ by up to 1.86 eV, or 3% of its mean size.", "by_other_methods": {"about": "Enthalpy at 298 K, partly from measurement. The gases and the solid's free atoms are in each method, in Gaussians, with rev-vdW-DF2's vibrations. The atoms condense by their elements' measured enthalpies of sublimation (CRC Handbook, 2000), and a compound forms from its elements in rev-vdW-DF2. It has no spin–orbit coupling, whose lowering of a heavy atom would put deposition further downhill. No rate or simulation uses it. Against the tabulated enthalpies of 12 reductions of gaseous halides and oxides by H₂, the mean absolute error was 0.46 eV (20% of the mean size) in ωB97M-V, 0.55 (23%) in ωB97M(2) and 0.35 (15%) in CCSD(T). So ωB97M-V missed our pass mark (0.5 eV and 15%). On the 26 reactions by which the slabs' methods were checked, the mean absolute error was 0.72 eV (21% of the mean size) in ωB97M-V, 0.85 (25%) in ωB97M(2) and 0.32 (9.4%) in CCSD(T). On the 3 that burn ligands, the mean absolute error was 1.68 eV (2.7% of the mean size) in ωB97M-V, 1.68 (2.7%) in ωB97M(2) and 0.32 (2.1%) in CCSD(T) (on the 1 that gave a value). No scored case had Rh or Ir.", "enthalpy_at_25_°C_eV": {"CCSD(T)": -57.88, "ωB97M-V": -57.11, "ωB97M(2)": -56.94}}}, "doses": [{"dose": "Ru(EtCp)(dmpd)", "sum": "Ru(EtCp)(dmpd)(g) → Ru(s) + CH2C(C)CHC* + 9/4 CCHCHC* + 25/4 H2(g)", "steps": [{"step": "Ru(EtCp)(dmpd)(g) → Ru(EtCp)(dmpd)*", "rev-vdW-DF2": [-1.49, 0.0, 3.7, 3.6, 3.6], "r²SCAN+rVV10": [-1.93, 0.0, 3.7, 3.6, 3.6], "optB88-vdW": [-1.49, 0.0, 3.7, 3.6, 3.6], "RPBE": [0.62, 0.62, -7.1, -5.9, -5.0]}, {"step": "Ru(EtCp)(dmpd)* → Ru(CH3C(CH)CHC(CH2)CH3)(EtCp)* + H*", "rev-vdW-DF2": [-2.95, 0.38, 10.8, 11.2, 11.5], "r²SCAN+rVV10": [-3.11, 0.36, 11.1, 11.4, 11.6], "optB88-vdW": [-2.75, 0.55, 9.0, 9.7, 10.2], "RPBE": [-1.98, 1.07, 3.5, 5.1, 6.3], "bonds_at_the_saddle": "C–H 1.45 Å", "log10_prefactor": 14.5}, {"step": "Ru(CH3C(CH)CHC(CH2)CH3)(EtCp)* → Ru(EtCp)* + CH3C(CH)CHC(CH2)CH3*", "rev-vdW-DF2": [-0.31, 0.37, 9.3, 9.9, 10.4], "r²SCAN+rVV10": [-0.4, 0.34, 9.7, 10.2, 10.6], "optB88-vdW": [-0.29, 0.43, 8.7, 9.4, 9.9], "RPBE": [-0.49, 0.33, 9.8, 10.3, 10.7], "bonds_at_the_saddle": "Ru–C 2.72 Å", "log10_prefactor": 13.2}, {"step": "Ru(EtCp)* → Ru(cyclo[C(CHCH3)CHCHCHCH])* + H*", "rev-vdW-DF2": [-0.16, 0.72, 6.3, 7.3, 8.1], "r²SCAN+rVV10": [-0.23, 0.71, 6.4, 7.4, 8.2], "optB88-vdW": [0.09, 0.83, 5.1, 6.3, 7.2], "RPBE": [0.87, 1.09, 2.3, 4.0, 5.3], "bonds_at_the_saddle": "C–H 1.62 Å", "log10_prefactor": 13.6}, {"step": "Ru(cyclo[C(CHCH3)CHCHCHCH])* → Ru* + cyclo[C(CHCH3)CHCHCHCH]*", "rev-vdW-DF2": [-0.47, 0.45, 7.8, 8.7, 9.4], "r²SCAN+rVV10": [-0.49, 0.44, 8.0, 8.9, 9.5], "optB88-vdW": [-0.51, 0.43, 8.1, 8.9, 9.6], "RPBE": [-0.56, 0.45, 7.9, 8.8, 9.4], "bonds_at_the_saddle": "Ru–C 2.54 Å", "log10_prefactor": 12.7}, {"step": "CH3C(CH)CHC(CH2)CH3* → CH3C(C)CHC(CH2)CH3* + H*", "rev-vdW-DF2": [-0.42, 0.18, 12.1, 12.3, 12.5], "r²SCAN+rVV10": [-0.47, 0.18, 12.1, 12.4, 12.5], "optB88-vdW": [-0.4, 0.21, 11.8, 12.1, 12.3], "RPBE": [-0.41, 0.2, 11.9, 12.2, 12.4], "bonds_at_the_saddle": "C–H 1.56 Å", "log10_prefactor": 13.9}, {"step": "CH3C(C)CHC(CH2)CH3* → CH3C(C)CHC(CH)CH3* + H*", "rev-vdW-DF2": [-0.51, 0.31, 10.9, 11.3, 11.6], "r²SCAN+rVV10": [-0.6, 0.26, 11.5, 11.8, 12.0], "optB88-vdW": [-0.42, 0.4, 10.0, 10.6, 11.0], "RPBE": [-0.48, 0.34, 10.6, 11.1, 11.4], "bonds_at_the_saddle": "C–H 1.48 Å", "log10_prefactor": 14.0}, {"step": "CH3C(C)CHC(CH)CH3* → CH3C(C)CHC(C)CH3* + H*", "rev-vdW-DF2": [-0.4, 0.16, 12.3, 12.5, 12.6], "r²SCAN+rVV10": [-0.44, 0.16, 12.4, 12.6, 12.7], "optB88-vdW": [-0.39, 0.19, 12.1, 12.3, 12.5], "RPBE": [-0.4, 0.17, 12.2, 12.4, 12.6], "bonds_at_the_saddle": "C–H 1.56 Å", "log10_prefactor": 13.9}, {"step": "cyclo[C(CHCH3)CHCHCHCH]* → cyclo[C(CHCH2)CHCHCHCH]* + H*", "rev-vdW-DF2": [-0.41, 0.56, 8.0, 8.8, 9.4], "r²SCAN+rVV10": [-0.52, 0.54, 8.2, 9.0, 9.6], "optB88-vdW": [-0.26, 0.66, 6.9, 7.9, 8.7], "RPBE": [-0.18, 0.69, 6.5, 7.6, 8.4], "bonds_at_the_saddle": "C–H 1.38 Å", "log10_prefactor": 13.7}, {"step": "cyclo[C(CHCH2)CHCHCHCH]* → cyclo[C(CHCH)CHCHCHCH]* + H*", "rev-vdW-DF2": [-0.18, 0.42, 9.8, 10.3, 10.7], "r²SCAN+rVV10": [-0.22, 0.42, 9.8, 10.4, 10.8], "optB88-vdW": [-0.1, 0.49, 9.0, 9.7, 10.2], "RPBE": [-0.09, 0.5, 8.9, 9.6, 10.1], "bonds_at_the_saddle": "C–H 1.59 Å", "log10_prefactor": 14.0}, {"step": "CH3C(C)CHC(C)CH3* → CH3C(C)CHC(C)CH2* + H*", "rev-vdW-DF2": [0.09, 1.02, 3.5, 5.1, 6.3], "r²SCAN+rVV10": [-0.01, 1.06, 3.1, 4.8, 6.0], "optB88-vdW": [0.22, 1.13, 2.4, 4.2, 5.5], "RPBE": [0.34, 1.23, 1.3, 3.3, 4.8], "bonds_at_the_saddle": "C–H 1.65 Å", "log10_prefactor": 14.1}, {"step": "CH3C(C)CHC(C)CH2* → CH3C(C)CHC(C)CH* + H*", "rev-vdW-DF2": [0.22, 0.75, 6.8, 7.9, 8.7], "r²SCAN+rVV10": [0.21, 0.77, 6.5, 7.7, 8.5], "optB88-vdW": [0.3, 0.82, 6.0, 7.3, 8.2], "RPBE": [0.3, 0.83, 5.9, 7.2, 8.1], "bonds_at_the_saddle": "C–H 1.68 Å", "log10_prefactor": 14.5}, {"step": "cyclo[C(CHCH)CHCHCHCH]* → cyclo[C(CHC)CHCHCHCH]* + H*", "rev-vdW-DF2": [-0.24, 0.36, 10.5, 11.0, 11.4], "r²SCAN+rVV10": [-0.29, 0.35, 10.5, 11.0, 11.4], "optB88-vdW": [-0.18, 0.4, 10.0, 10.6, 11.0], "RPBE": [-0.21, 0.38, 10.2, 10.8, 11.2], "bonds_at_the_saddle": "C–H 1.61 Å", "log10_prefactor": 14.1}, {"step": "CH3C(C)CHC(C)CH* → CH3C(C)CHC(C)C* + H*", "rev-vdW-DF2": [-0.01, 0.57, 8.3, 9.1, 9.7], "r²SCAN+rVV10": [-0.04, 0.58, 8.2, 9.0, 9.7], "optB88-vdW": [0.06, 0.64, 7.5, 8.5, 9.2], "RPBE": [0.03, 0.61, 7.8, 8.7, 9.4], "bonds_at_the_saddle": "C–H 1.66 Å", "log10_prefactor": 14.1}, {"step": "cyclo[C(CHC)CHCHCHCH]* → CHCHCHC(CH)CHC*", "rev-vdW-DF2": [0.29, 0.95, 3.1, 4.8, 6.0], "r²SCAN+rVV10": [0.22, 1.0, 2.5, 4.3, 5.5], "optB88-vdW": [0.44, 1.01, 2.5, 4.2, 5.5], "RPBE": [0.43, 1.0, 2.5, 4.3, 5.5], "bonds_at_the_saddle": "C–C 1.99 Å", "log10_prefactor": 13.1}, {"step": "CHCHCHC(CH)CHC* → CCHCHC(CH)CHC* + H*", "rev-vdW-DF2": [-0.34, 0.25, 11.5, 11.8, 12.1], "r²SCAN+rVV10": [-0.38, 0.25, 11.5, 11.8, 12.1], "optB88-vdW": [-0.31, 0.27, 11.2, 11.6, 11.9], "RPBE": [-0.33, 0.25, 11.4, 11.8, 12.0], "bonds_at_the_saddle": "C–H 1.60 Å", "log10_prefactor": 14.0}, {"step": "CH3C(C)CHC(C)C* → CH3C(C)CHCC* + C*", "rev-vdW-DF2": [-0.19, 0.93, 4.0, 5.7, 6.9], "r²SCAN+rVV10": [-0.35, 0.95, 3.9, 5.6, 6.8], "optB88-vdW": [-0.23, 0.9, 4.4, 6.0, 7.2], "RPBE": [-0.24, 0.97, 3.6, 5.3, 6.6], "bonds_at_the_saddle": "C–C 2.30 Å", "log10_prefactor": 13.9}, {"step": "CCHCHC(CH)CHC* → CCHCHCCHC* + CH*", "times": "1/2", "rev-vdW-DF2": [-0.44, 0.61, 7.0, 8.1, 9.0], "r²SCAN+rVV10": [-0.51, 0.71, 5.9, 7.2, 8.2], "optB88-vdW": [-0.47, 0.52, 8.0, 8.9, 9.6], "RPBE": [-0.5, 0.42, 9.0, 9.8, 10.4], "bonds_at_the_saddle": "C–C 1.93 Å", "log10_prefactor": 13.5}, {"step": "CCHCHC(CH)CHC* → CCHCHC(C)CHC* + H*", "times": "1/2", "rev-vdW-DF2": [-0.23, 0.34, 10.6, 11.2, 11.6], "r²SCAN+rVV10": [-0.27, 0.39, 10.1, 10.7, 11.2], "optB88-vdW": [-0.18, 0.29, 11.2, 11.6, 12.0], "RPBE": [-0.19, 0.18, 12.4, 12.6, 12.8], "bonds_at_the_saddle": "C–H 1.61 Å", "log10_prefactor": 14.2}, {"step": "CCHCHC(C)CHC* → CCHCHCCHC* + C*", "times": "1/2", "rev-vdW-DF2": [-0.17, 0.99, 3.0, 4.8, 6.1], "r²SCAN+rVV10": [-0.28, 1.05, 2.4, 4.3, 5.7], "optB88-vdW": [-0.17, 0.9, 4.0, 5.6, 6.8], "RPBE": [-0.19, 0.83, 4.7, 6.3, 7.3], "bonds_at_the_saddle": "C–C 2.16 Å", "log10_prefactor": 13.5}, {"step": "CH3C(C)CHCC* → CH3C(C)CHC* + C*", "rev-vdW-DF2": [-0.62, 1.14, 1.4, 3.5, 4.9], "r²SCAN+rVV10": [-0.69, 1.27, 0.1, 2.4, 4.0], "optB88-vdW": [-0.58, 1.12, 1.7, 3.7, 5.1], "RPBE": [-0.59, 0.96, 3.4, 5.1, 6.3], "bonds_at_the_saddle": "C–C 2.05 Å", "log10_prefactor": 13.5}, {"step": "CCHCHCCHC* → CCHCHC* + CHC*", "rev-vdW-DF2": [-0.03, 1.11, 2.3, 4.3, 5.7], "r²SCAN+rVV10": [-0.11, 1.12, 2.2, 4.2, 5.6], "optB88-vdW": [0.01, 1.16, 1.7, 3.8, 5.3], "RPBE": [-0.05, 1.13, 2.1, 4.1, 5.6], "bonds_at_the_saddle": "C–C 1.89 Å", "log10_prefactor": 14.0}, {"step": "CH3C(C)CHC* → CH2C(C)CHC* + H*", "rev-vdW-DF2": [-0.09, 0.77, 6.0, 7.2, 8.0], "r²SCAN+rVV10": [-0.21, 0.72, 6.5, 7.6, 8.4], "optB88-vdW": [0.01, 0.87, 4.9, 6.3, 7.2], "RPBE": [0.16, 1.0, 3.5, 5.1, 6.2], "bonds_at_the_saddle": "C–H 1.47 Å", "log10_prefactor": 13.9}, {"step": "2 CH* → C2H2*", "times": "1/4", "rev-vdW-DF2": [0.42, 1.22, -0.2, 2.1, 3.7], "r²SCAN+rVV10": [0.53, 1.34, -1.6, 1.0, 2.7], "optB88-vdW": [0.45, 1.23, -0.4, 2.0, 3.6], "RPBE": [0.38, 1.17, 0.3, 2.5, 4.1], "bonds_at_the_saddle": "C–C 2.09 Å", "log10_prefactor": 12.8}, {"step": "C2H2* → CHC* + H*", "times": "1/4", "rev-vdW-DF2": [-0.07, 0.68, 7.3, 8.3, 9.1], "r²SCAN+rVV10": [-0.15, 0.65, 7.6, 8.6, 9.4], "optB88-vdW": [-0.02, 0.73, 6.7, 7.9, 8.8], "RPBE": [-0.01, 0.74, 6.6, 7.8, 8.7], "bonds_at_the_saddle": "C–H 1.59 Å", "log10_prefactor": 14.3}, {"step": "CHC* + C* → CCHC*", "times": "5/4", "rev-vdW-DF2": [0.33, 1.23, 0.0, 2.3, 3.9], "r²SCAN+rVV10": [0.47, 1.34, -1.1, 1.4, 3.1], "optB88-vdW": [0.3, 1.25, -0.1, 2.2, 3.8], "RPBE": [0.27, 1.23, 0.1, 2.3, 3.9], "bonds_at_the_saddle": "C–C 1.90 Å", "log10_prefactor": 13.1}, {"step": "CCHC* + H* → CHCHC*", "times": "5/4", "rev-vdW-DF2": [-0.09, 0.56, 7.3, 8.3, 9.1], "r²SCAN+rVV10": [-0.06, 0.6, 6.9, 8.0, 8.8], "optB88-vdW": [-0.17, 0.56, 7.3, 8.4, 9.1], "RPBE": [-0.14, 0.56, 7.3, 8.4, 9.1], "bonds_at_the_saddle": "C–H 1.67 Å", "log10_prefactor": 13.3}, {"step": "CHCHC* + C* → CCHCHC*", "times": "5/4", "rev-vdW-DF2": [-0.28, 1.02, 2.0, 3.9, 5.3], "r²SCAN+rVV10": [-0.14, 1.16, 0.5, 2.7, 4.2], "optB88-vdW": [-0.3, 1.04, 1.8, 3.8, 5.1], "RPBE": [-0.34, 1.01, 2.1, 4.0, 5.4], "bonds_at_the_saddle": "C–C 2.00 Å", "log10_prefactor": 12.9}, {"step": "2 H* → H2*, with no saddle by assumption", "times": "25/4", "note": "Many starts of H2* fell apart as they relaxed on the learned potential PET-MAD, so the simulation lets it split and rejoin with no saddle, beside any path that has one. DFT didn't test that.", "reaction_energy_eV": {"rev-vdW-DF2": 0.71, "r²SCAN+rVV10": 0.77, "optB88-vdW": 0.67, "RPBE": 0.66}}, {"step": "H2* → H2(g)", "times": "25/4", "rev-vdW-DF2": [0.52, 0.52, 9.1, 9.9, 10.5], "r²SCAN+rVV10": [0.69, 0.69, 7.3, 8.5, 9.3], "optB88-vdW": [0.44, 0.44, 9.9, 10.6, 11.1], "RPBE": [0.28, 0.28, 11.6, 12.0, 12.3], "log10_prefactor": 14.5}, {"step": "Ru* → Ru(s)", "reaction_energy_eV": {"rev-vdW-DF2": -1.34, "r²SCAN+rVV10": -1.37, "optB88-vdW": -1.26, "RPBE": -1.24}}]}, {"dose": "O2", "sum": "CH2C(C)CHC* + 9/4 CCHCHC* + 14 O2(g) → 14 CO2(g) + 15/4 H2(g)", "steps": [{"step": "CH2C(C)CHC* → CH2CCHC* + C*", "rev-vdW-DF2": [0.15, 1.48, -1.7, 0.9, 2.8], "r²SCAN+rVV10": [0.06, 1.55, -2.5, 0.3, 2.3], "optB88-vdW": [0.15, 1.52, -2.2, 0.5, 2.5], "RPBE": [0.19, 1.54, -2.4, 0.4, 2.3], "bonds_at_the_saddle": "C–C 1.92 Å", "log10_prefactor": 13.9}, {"step": "CH2CCHC* → CHCCHC* + H*", "rev-vdW-DF2": [-0.27, 0.44, 9.7, 10.4, 10.8], "r²SCAN+rVV10": [-0.35, 0.4, 10.1, 10.7, 11.1], "optB88-vdW": [-0.16, 0.54, 8.7, 9.5, 10.1], "RPBE": [-0.19, 0.51, 9.0, 9.8, 10.3], "bonds_at_the_saddle": "C–H 1.51 Å", "log10_prefactor": 14.2}, {"step": "CCHCHC* → CHCHC* + C*", "times": "9/4", "rev-vdW-DF2": [0.28, 1.3, -0.4, 1.9, 3.6], "r²SCAN+rVV10": [0.14, 1.3, -0.4, 2.0, 3.6], "optB88-vdW": [0.3, 1.33, -0.7, 1.7, 3.4], "RPBE": [0.34, 1.35, -1.0, 1.5, 3.2], "bonds_at_the_saddle": "C–C 2.00 Å", "log10_prefactor": 13.4}, {"step": "CHCCHC* → 2 CHC*", "rev-vdW-DF2": [-0.01, 1.23, 1.1, 3.3, 4.8], "r²SCAN+rVV10": [-0.11, 1.24, 1.0, 3.2, 4.8], "optB88-vdW": [0.06, 1.31, 0.3, 2.7, 4.3], "RPBE": [0.03, 1.3, 0.4, 2.7, 4.3], "bonds_at_the_saddle": "C–C 1.90 Å", "log10_prefactor": 14.1}, {"step": "CHCHC* → CCHC* + H*", "times": "9/4", "rev-vdW-DF2": [0.09, 0.65, 7.6, 8.6, 9.3], "r²SCAN+rVV10": [0.06, 0.66, 7.5, 8.5, 9.2], "optB88-vdW": [0.17, 0.73, 6.7, 7.9, 8.7], "RPBE": [0.14, 0.7, 7.0, 8.1, 8.9], "bonds_at_the_saddle": "C–H 1.67 Å", "log10_prefactor": 14.3}, {"step": "CCHC* → CHC* + C*", "times": "9/4", "rev-vdW-DF2": [-0.33, 0.91, 4.3, 5.9, 7.1], "r²SCAN+rVV10": [-0.47, 0.86, 4.7, 6.3, 7.4], "optB88-vdW": [-0.3, 0.95, 3.9, 5.6, 6.8], "RPBE": [-0.27, 0.96, 3.7, 5.5, 6.7], "bonds_at_the_saddle": "C–C 1.90 Å", "log10_prefactor": 13.9}, {"step": "O2(g) → O2*", "times": "14", "rev-vdW-DF2": [-1.0, 0.0, 5.2, 5.1, 5.1], "r²SCAN+rVV10": [-0.82, 0.0, 5.2, 5.1, 5.1], "optB88-vdW": [-1.02, 0.0, 5.2, 5.1, 5.1], "RPBE": [-0.36, 0.0, 5.2, 5.0, 4.7]}, {"step": "O2* → 2 O*, with no saddle by assumption", "times": "14", "note": "Many starts of O2* fell apart as they relaxed on the learned potential PET-MAD, so the simulation lets it split and rejoin with no saddle, beside any path that has one. DFT didn't test that.", "reaction_energy_eV": {"rev-vdW-DF2": -5.12, "r²SCAN+rVV10": -5.59, "optB88-vdW": -5.11, "RPBE": -4.73}}, {"step": "CHC* + O* → CHCO*", "times": "17/4", "rev-vdW-DF2": [0.84, 2.14, -9.6, -5.6, -2.8], "r²SCAN+rVV10": [0.98, 2.37, -12.0, -7.6, -4.5], "optB88-vdW": [0.85, 2.1, -9.2, -5.3, -2.5], "RPBE": [0.65, 2.05, -8.7, -4.9, -2.2], "bonds_at_the_saddle": "C–O 1.81 Å", "log10_prefactor": 13.2}, {"step": "CHCO* → CO* + CH*", "times": "17/4", "rev-vdW-DF2": [-0.89, 0.36, 10.0, 10.6, 11.1], "r²SCAN+rVV10": [-0.95, 0.43, 9.3, 10.1, 10.6], "optB88-vdW": [-0.99, 0.34, 10.2, 10.8, 11.3], "RPBE": [-1.11, 0.26, 11.1, 11.5, 11.9], "bonds_at_the_saddle": "C–C 1.74 Å", "log10_prefactor": 13.8}, {"step": "CH* → C* + H*", "times": "17/4", "rev-vdW-DF2": [0.05, 0.84, 5.2, 6.6, 7.6], "r²SCAN+rVV10": [-0.04, 0.82, 5.4, 6.8, 7.8], "optB88-vdW": [0.11, 0.9, 4.6, 6.1, 7.2], "RPBE": [0.12, 0.9, 4.7, 6.2, 7.2], "bonds_at_the_saddle": "C–H 1.62 Å", "log10_prefactor": 14.1}, {"step": "C* + O* → CO*", "times": "39/4", "rev-vdW-DF2": [0.25, 2.28, -10.4, -6.1, -3.2], "r²SCAN+rVV10": [0.44, 2.51, -12.7, -8.1, -4.8], "optB88-vdW": [0.18, 2.3, -10.6, -6.3, -3.3], "RPBE": [-0.21, 2.21, -9.6, -5.5, -2.6], "bonds_at_the_saddle": "C–O 1.77 Å", "log10_prefactor": 13.9}, {"step": "CO* + O* → CO2*", "times": "14", "rev-vdW-DF2": [1.39, 1.67, -4.9, -1.8, 0.4], "r²SCAN+rVV10": [1.45, 1.85, -6.7, -3.3, -0.9], "optB88-vdW": [1.46, 1.68, -5.0, -1.9, 0.3], "RPBE": [1.5, 1.68, -4.9, -1.8, 0.3], "bonds_at_the_saddle": "O–C 1.69 Å", "log10_prefactor": 12.9}, {"step": "CO2* → CO2(g)", "times": "14", "rev-vdW-DF2": [0.5, 0.5, 10.9, 11.8, 12.4], "r²SCAN+rVV10": [0.74, 0.74, 8.3, 9.7, 10.6], "optB88-vdW": [0.45, 0.45, 11.4, 12.2, 12.8], "RPBE": [-0.37, 0.0, 13.0, 13.1, 13.1], "log10_prefactor": 16.2}, {"step": "2 H* → H2*, with no saddle by assumption", "times": "15/4", "values": "as above"}, {"step": "H2* → H2(g)", "times": "15/4", "values": "as above"}]}]}, "competing_reactions": {"fastest_steps_of_each_reactant_and_ligand": {"Ru(EtCp)(dmpd)*": [{"step": "Ru(EtCp)(dmpd)* → Ru(CH3C(CH)CHC(CH2)CH3)(EtCp)* + H*", "values": "as above"}, {"step": "Ru(EtCp)(dmpd)* → Ru(cyclo[C(CHCH3)CHCHCHCH])(dmpd)* + H*", "rev-vdW-DF2": [-2.78, 0.31, 10.2, 10.6, 10.9], "r²SCAN+rVV10": [-3.01, 0.33, 9.9, 10.4, 10.7], "optB88-vdW": [-2.47, 0.43, 8.9, 9.5, 10.0], "RPBE": [-1.11, 0.55, 7.6, 8.4, 9.1], "bonds_at_the_saddle": "C–H 1.43 Å", "log10_prefactor": 13.3}, {"step": "Ru(EtCp)(dmpd)* → Ru(EtCp)* + dmpd*", "note": "Its top isn't a converged saddle, but is held where a learned potential's was.", "rev-vdW-DF2": [-2.82, 0.77, 5.0, 6.3, 7.2], "r²SCAN+rVV10": [-3.05, 0.83, 4.3, 5.8, 6.8], "optB88-vdW": [-2.63, 0.8, 4.6, 6.0, 7.0], "RPBE": [-2.04, 0.89, 3.7, 5.3, 6.3], "log10_prefactor": 13.1}, {"step": "Ru(EtCp)(dmpd)* → Ru(EtCp)(dmpd)(g)", "rev-vdW-DF2": [1.49, 1.49, 1.3, 4.0, 6.0], "r²SCAN+rVV10": [1.93, 1.93, -3.4, 0.2, 2.7], "optB88-vdW": [1.49, 1.49, 1.3, 4.0, 6.0], "RPBE": [-0.62, 0.0, 13.0, 13.1, 13.1], "log10_prefactor": 17.2}], "O2*": [{"step": "O2* → 2 O*", "note": "Its lowest proposed path had no saddle. Any further barrier is the height of a pose on that path over the lowest one.", "rev-vdW-DF2": [-5.12, 0.0, 13.0, 13.1, 13.1], "r²SCAN+rVV10": [-5.59, 0.0, 13.0, 13.1, 13.1], "optB88-vdW": [-5.11, 0.0, 13.0, 13.1, 13.1], "RPBE": [-4.73, 0.0, 13.0, 13.1, 13.1], "log10_prefactor": 13.1}, {"step": "O2* → O2(g)", "rev-vdW-DF2": [1.0, 1.0, 5.8, 7.5, 8.7], "r²SCAN+rVV10": [0.82, 0.82, 7.7, 9.1, 10.1], "optB88-vdW": [1.02, 1.02, 5.5, 7.3, 8.5], "RPBE": [0.36, 0.36, 12.6, 13.1, 13.1], "log10_prefactor": 16.3}], "CH3OH*": [{"step": "CH3OH* → CH3OH(g)", "rev-vdW-DF2": [0.76, 0.76, 8.6, 9.8, 10.7], "r²SCAN+rVV10": [0.92, 0.92, 6.9, 8.5, 9.5], "optB88-vdW": [0.78, 0.78, 8.4, 9.6, 10.5], "RPBE": [0.12, 0.12, 13.0, 13.1, 13.1], "log10_prefactor": 16.5}, {"step": "CH3OH* → CH3O* + H*", "rev-vdW-DF2": [-0.69, 0.74, 7.1, 8.1, 8.8], "r²SCAN+rVV10": [-0.77, 0.8, 6.4, 7.5, 8.3], "optB88-vdW": [-0.65, 0.78, 6.6, 7.7, 8.5], "RPBE": [-0.46, 0.84, 6.0, 7.2, 8.0], "bonds_at_the_saddle": "O–H 1.43 Å", "log10_prefactor": 14.6}, {"step": "CH3OH* → CH2OH* + H*", "rev-vdW-DF2": [-0.25, 0.66, 6.6, 7.5, 8.2], "r²SCAN+rVV10": [-0.35, 0.64, 6.7, 7.6, 8.3], "optB88-vdW": [-0.1, 0.77, 5.3, 6.5, 7.3], "RPBE": [0.07, 0.88, 4.2, 5.5, 6.5], "bonds_at_the_saddle": "C–H 1.50 Å", "log10_prefactor": 13.3}], "dmpd*": [{"step": "dmpd* → CH3C(CH)CHC(CH2)CH3* + H*", "rev-vdW-DF2": [-0.44, 0.32, 10.8, 11.2, 11.5], "r²SCAN+rVV10": [-0.46, 0.3, 11.1, 11.5, 11.7], "optB88-vdW": [-0.41, 0.39, 10.1, 10.6, 11.0], "RPBE": [-0.43, 0.35, 10.5, 11.0, 11.3], "bonds_at_the_saddle": "C–H 1.56 Å", "log10_prefactor": 14.1}, {"step": "dmpd* + O* → CH3C(CH)CHC(CH2)CH3* + OH*", "rev-vdW-DF2": [0.29, 1.46, -1.0, 1.5, 3.2], "r²SCAN+rVV10": [0.35, 1.54, -1.9, 0.7, 2.6], "optB88-vdW": [0.29, 1.51, -1.6, 1.0, 2.8], "RPBE": [0.24, 1.5, -1.5, 1.1, 2.9], "bonds_at_the_saddle": "C–H 1.49 Å, H–O 1.28 Å", "log10_prefactor": 14.3}], "(EtCp)*": [{"step": "(EtCp)* → cyclo[C(CHCH3)CHCHCHCH]* + H*", "rev-vdW-DF2": [-0.63, 0.17, 12.1, 12.3, 12.4], "r²SCAN+rVV10": [-0.68, 0.17, 12.1, 12.2, 12.4], "optB88-vdW": [-0.57, 0.24, 11.4, 11.7, 11.9], "RPBE": [-0.48, 0.24, 11.3, 11.6, 11.8], "bonds_at_the_saddle": "C–H 1.46 Å", "log10_prefactor": 13.7}, {"step": "(EtCp)* + O* → cyclo[C(CHCH3)CHCHCHCH]* + OH*", "rev-vdW-DF2": [0.1, 1.27, 0.6, 2.8, 4.3], "r²SCAN+rVV10": [0.13, 1.39, -0.7, 1.7, 3.4], "optB88-vdW": [0.13, 1.32, 0.1, 2.3, 3.9], "RPBE": [0.19, 1.34, -0.2, 2.1, 3.8], "bonds_at_the_saddle": "C–H 1.41 Å, H–O 1.35 Å", "log10_prefactor": 13.9}]}, "the_precursor_alone": {"about": "One dose and purge of the precursor on the clean face at 400 °C, in rev-vdW-DF2's simulation.", "gases_given_off_less_taken_up_per_nm2": {"H2(g)": 9.0, "Ru(EtCp)(dmpd)(g)": -1.3}, "left_on_each_nm2": {"CCHCHC*": 2.2, "CCHCHC(C)CHC*": 1.1, "CCHC*": 0.38, "CCHCHCCHC*": 0.095}, "one_of_its_routes": "Ru(EtCp)(dmpd)(g) → Ru(s) + CCHCHC(C)CHC* + CCHCHC* + CCHC* + 7 H2(g)", "steps": [{"step": "Ru(EtCp)(dmpd)(g) → Ru(EtCp)(dmpd)*", "values": "as above"}, {"step": "Ru(EtCp)(dmpd)* → Ru(CH3C(CH)CHC(CH2)CH3)(EtCp)* + H*", "values": "as above"}, {"step": "Ru(CH3C(CH)CHC(CH2)CH3)(EtCp)* → Ru(EtCp)* + CH3C(CH)CHC(CH2)CH3*", "values": "as above"}, {"step": "Ru(EtCp)* → Ru(cyclo[C(CHCH3)CHCHCHCH])* + H*", "values": "as above"}, {"step": "Ru(cyclo[C(CHCH3)CHCHCHCH])* → Ru* + cyclo[C(CHCH3)CHCHCHCH]*", "values": "as above"}, {"step": "CH3C(CH)CHC(CH2)CH3* → CH3C(C)CHC(CH2)CH3* + H*", "values": "as above"}, {"step": "CH3C(C)CHC(CH2)CH3* → CH3C(C)CHC(CH)CH3* + H*", "values": "as above"}, {"step": "CH3C(C)CHC(CH)CH3* → CH3C(C)CHC(C)CH3* + H*", "values": "as above"}, {"step": "cyclo[C(CHCH3)CHCHCHCH]* → cyclo[C(CHCH2)CHCHCHCH]* + H*", "values": "as above"}, {"step": "cyclo[C(CHCH2)CHCHCHCH]* → cyclo[C(CHCH)CHCHCHCH]* + H*", "values": "as above"}, {"step": "CH3C(C)CHC(C)CH3* → CH3C(C)CH* + CH3CC*", "rev-vdW-DF2": [0.49, 1.47, -1.6, 1.1, 2.9], "r²SCAN+rVV10": [0.43, 1.51, -2.0, 0.7, 2.6], "optB88-vdW": [0.57, 1.55, -2.4, 0.4, 2.4], "RPBE": [0.4, 1.47, -1.5, 1.1, 2.9], "bonds_at_the_saddle": "C–C 2.09 Å", "log10_prefactor": 14.0}, {"step": "cyclo[C(CHCH)CHCHCHCH]* → cyclo[C(CHC)CHCHCHCH]* + H*", "values": "as above"}, {"step": "cyclo[C(CHC)CHCHCHCH]* → CHCHCHC(CH)CHC*", "values": "as above"}, {"step": "CHCHCHC(CH)CHC* → CCHCHC(CH)CHC* + H*", "values": "as above"}, {"step": "CCHCHC(CH)CHC* → CCHCHC(C)CHC* + H*", "values": "as above"}, {"step": "CH3C(C)CH* → CH3C(C)C* + H*", "rev-vdW-DF2": [0.07, 0.63, 7.6, 8.6, 9.3], "r²SCAN+rVV10": [0.05, 0.65, 7.5, 8.5, 9.2], "optB88-vdW": [0.16, 0.71, 6.8, 7.9, 8.7], "RPBE": [0.14, 0.7, 6.9, 8.0, 8.7], "bonds_at_the_saddle": "C–H 1.66 Å", "log10_prefactor": 14.2}, {"step": "CH3C(C)C* → CH3CC* + C*", "rev-vdW-DF2": [-0.26, 0.82, 5.0, 6.5, 7.6], "r²SCAN+rVV10": [-0.4, 0.82, 5.1, 6.6, 7.6], "optB88-vdW": [-0.23, 0.82, 5.0, 6.5, 7.6], "RPBE": [-0.21, 0.84, 4.9, 6.4, 7.5], "bonds_at_the_saddle": "C–C 2.05 Å", "log10_prefactor": 13.8}, {"step": "CH3CC* → CH3C* + C*", "times": "2", "rev-vdW-DF2": [-0.33, 0.95, 3.1, 4.8, 6.0], "r²SCAN+rVV10": [-0.43, 0.98, 2.9, 4.6, 5.9], "optB88-vdW": [-0.35, 0.95, 3.2, 4.9, 6.1], "RPBE": [-0.28, 0.96, 3.0, 4.7, 5.9], "bonds_at_the_saddle": "C–C 2.07 Å", "log10_prefactor": 13.2}, {"step": "CH3C* → CH2C* + H*", "times": "2", "rev-vdW-DF2": [-0.1, 0.47, 8.3, 8.9, 9.4], "r²SCAN+rVV10": [-0.18, 0.42, 8.8, 9.3, 9.8], "optB88-vdW": [-0.01, 0.56, 7.3, 8.1, 8.7], "RPBE": [0.08, 0.64, 6.5, 7.5, 8.2], "bonds_at_the_saddle": "C–H 1.61 Å", "log10_prefactor": 13.1}, {"step": "CH2C* → CHC* + H*", "times": "2", "rev-vdW-DF2": [-0.1, 0.81, 6.2, 7.5, 8.4], "r²SCAN+rVV10": [-0.18, 0.77, 6.6, 7.8, 8.7], "optB88-vdW": [0.03, 0.94, 4.8, 6.3, 7.4], "RPBE": [0.05, 0.93, 4.9, 6.4, 7.4], "bonds_at_the_saddle": "C–H 1.48 Å", "log10_prefactor": 14.6}, {"step": "CHC* + C* → CCHC*", "times": "2", "values": "as above"}, {"step": "CCHC* + H* → CHCHC*", "values": "as above"}, {"step": "CHCHC* + C* → CCHCHC*", "values": "as above"}, {"step": "2 H* → H2*, with no saddle by assumption", "times": "7", "values": "as above"}, {"step": "H2* → H2(g)", "times": "7", "values": "as above"}, {"step": "Ru* → Ru(s)", "values": "as above"}]}, "by_thermodynamics": {"about": "Each reactant's most favourable overall reaction by itself or with the film, whatever its rate, among the calculated solids and this network's gases, by rev-vdW-DF2's free energy at 300 °C.", "Ru(EtCp)(dmpd)": {"reaction": "Ru(EtCp)(dmpd)(g) → Ru(s) + 9 C(s) + 5 CH4(g)", "electronic energy, and free energy at 200, 300 and 400 °C with each gas at 1 bar, in eV": {"rev-vdW-DF2": [-5.27, -7.92, -8.41, -8.88], "r²SCAN+rVV10": [-5.35, -8.01, -8.5, -8.97], "optB88-vdW": [-5.42, -8.07, -8.56, -9.03], "RPBE": [-4.61, -7.27, -7.76, -8.23]}, "agreement": "The functionals agree on the sign at 300 °C, where they differ by up to 0.80 eV, or 10% of its mean size."}, "O2": {"reaction": "Ru(s) + O2(g) → RuO2(s)", "electronic energy, and free energy at 200, 300 and 400 °C with each gas at 1 bar, in eV": {"rev-vdW-DF2": [-3.52, -2.56, -2.37, -2.18], "r²SCAN+rVV10": [-3.73, -2.77, -2.58, -2.4], "optB88-vdW": [-3.79, -2.83, -2.64, -2.45], "RPBE": [-2.5, -1.54, -1.35, -1.16]}, "agreement": "The functionals agree on the sign at 300 °C, where they differ by up to 1.29 eV, or 58% of its mean size."}, "CH3OH": {"reaction": "CH3OH(g) → 1/4 CO2(g) + 3/4 CH4(g) + 1/2 H2O(g)", "electronic energy, and free energy at 200, 300 and 400 °C with each gas at 1 bar, in eV": {"rev-vdW-DF2": [-0.68, -0.99, -1.04, -1.09], "r²SCAN+rVV10": [-0.7, -1.01, -1.06, -1.11], "optB88-vdW": [-0.68, -0.99, -1.04, -1.1], "RPBE": [-0.78, -1.09, -1.15, -1.2]}, "agreement": "The functionals agree on the sign at 300 °C, where they differ by up to 0.11 eV, or 10% of its mean size."}}, "decomposition_in_the_gas": {"method": "Single points in Gaussian bases in our DFT code, on PBE0-D3(BJ) structures, for the single steps that a search with the learned potential OrbMol-v2 found likeliest. Saddles have transition-state theory's rates, and bonds that break without one a ceiling, from rejoining at every collision. The rates are for 10 Pa of the vapour in 100 Pa of N2, and are forward ones alone, so less is lost where the products rejoin. Surfaces, chains and routes of several steps aren't counted, and can be far faster. Against 5 measured rates of silanes' and aluminium alkyls' eliminations at high pressure, the rates were off by a mean factor of 18.1 in ωB97M-V, 19.8 in PBE0-D3(BJ) and 86.0 in r²SCAN-D4. As free-energy barriers, in ωB97M-V, 8 differences between them of over 0.2 eV (0.68 on average) were 29% off, and 100% had the right sign. So ωB97M-V missed our pass mark (tenfold, with differences under 50% off and 85% right in sign). No transition metal's rate was checked, nor the slowing at low pressure. These rates aren't in the simulation.", "Ru(EtCp)(dmpd)": {"fastest_at_400_°C": "Ru(EtCp)(dmpd) → Ru(cyclo[C(CH2)CHCHCHCH])(dmpd) + CH3", "log10 of a ceiling on the calculated channels' forward rate per second at 200, 300 and 400 °C": {"ωB97M-V": [-18.6, -11.9, -7.2], "PBE0-D3(BJ)": [-16.9, -10.5, -6.0], "r²SCAN-D4": [-13.4, -7.6, -3.6], "ωB97M(2)": [-18.8, -12.1, -7.4]}}, "O2": {"fastest_at_400_°C": "O2 → 2 O", "log10 of a ceiling on the calculated channels' forward rate per second at 200, 300 and 400 °C": {"ωB97M-V": [-48.3, -38.7, -32.0], "PBE0-D3(BJ)": [-49.1, -39.4, -32.5], "r²SCAN-D4": [-51.4, -41.2, -34.1], "ωB97M(2)": [-47.9, -38.4, -31.7], "CCSD(T)": [-45.8, -36.6, -30.2]}}, "CH3OH": {"fastest_at_400_°C": "CH3OH → CH3 + OH", "log10 of a ceiling on the calculated channels' forward rate per second at 200, 300 and 400 °C": {"ωB97M-V": [-27.2, -20.1, -15.0], "PBE0-D3(BJ)": [-26.3, -19.3, -14.4], "r²SCAN-D4": [-24.5, -17.9, -13.2], "ωB97M(2)": [-27.5, -20.3, -15.2], "CCSD(T)": [-26.8, -19.7, -14.8]}}}}, "simulated_growth": {"about": "Simulated every 25 °C. Growth is the metal's atoms a nm² in the last cycle, and counts from 0.15. It's unlimited, as in chemical vapour deposition, if it's over 30 or if a dose of the precursor by itself still deposits over a quarter as much after 200 to 1,900 s of it, on the shared steps, which lack any traps or routes that this cycle's add. That deposit may then still be changing, by tenfold or more. What one reactant deposits otherwise is named at about that share, and etching is a net loss of the metal. Such rates assume an endless supply of gas. Self-limited growth needn't be saturated, since the cycle may clear the residues that stop a reactant by itself. A window is where growth is self-limited, the metal's share of the deposit is within 9 at.% of the film's, the precursor doesn't go on depositing with its residues, and no foreign solid is named. One is named only if it's favoured at the end of every dose (in unlimited growth, of the precursor's), among the elements and the incomplete set of compounds, nearly all binary, that were calculated. The face also has to hold over one atom a nm² of each of its foreign elements, even if only in whole ligands, so a solid may be favoured within a window too. Of several, the one that gains most for each of its atoms is named, though another may be more stable. Where the cycles swing, and no solid passes that test in all of them, one that passes it in over half of them is named. All four functionals put every checked deposition from a halide, a carbonyl or RuO4 too far uphill, by about half of its enthalpy's mean size, so a lack of growth, or etching, may be false even where they agree.", "doubt": "The precursor's carbon has no sink in the model's main runs, so any that stays shuts the face, and limits the growth by assumption. A lack of deposition by the precursor alone, or a window's upper end, is therefore no sign that it's stable. In the other limit, if its carbon can also become graphite with no barrier, which may be too easy, the precursor alone first goes on depositing at 250 °C in rev-vdW-DF2. Only bare C atoms and chains become graphite, so any other fragments can jam the face, and delay that by over 100 K. RuO2 leaves as fast as its vapour pressure in the model allows at 500 °C in RPBE. That rate is an upper bound, and the pressure can be several powers of ten off, so any etching, onset or end of growth there is unsure. Up to 400 °C the film is etched as RuO4 in only some functionals (325 to 400 °C in RPBE), so that may be their error. Whether rev-vdW-DF2 has a window rests on which adsorbates are assumed to crowd each other.", "rev-vdW-DF2": {"outcomes": {"50 to 175 °C": "no growth of Ru, with solid RuO2 favoured", "200 °C": "no growth of Ru", "225 to 650 °C": "self-limited growth"}, "°C": [100, 150, 200, 250, 300, 350, 400], "Ru in a cycle": [0, 0, 0.11, 1.3, 1.2, 0.89, 0.83], "Ru from the precursor alone, with no sink for its carbon": [0, 0, 0, 0, 0, 0, 0], "Ru from the precursor alone, if its residues can form solids, and its carbon graphite, with no barrier": [0, 0, 0, 1.5, 3.6, 25, 530], "earlier_cycles_that_did_grow_where_the_last_doesn't,_if_ten_or_more": {"200 °C": 11}, "C left in broken ligands by its first dose": [20, 20, 20, 19, 19, 19, 19], "at_200_°C_where_the_cycles_give_no_growth": {"left_on_each_nm2": {"O*": 7.4, "CH2C(C)CHC*": 3.0, "CO*": 0.65, "CCHCHC*": 0.13}, "most_limiting_step": "CH2C(C)CHC* → CH2CCHC* + C*, in the dose and purge of O2. Its barrier on the bare face is 1.48 eV. Made ten times faster both ways, it raises the growth a few cycles later from 0.11 to 0.64, the most of 48 tried that pile up no residue. Over the last 20 of 200 more cycles the mean growth is 0.64 with that haste, and 0.11 without."}}, "r²SCAN+rVV10": {"outcomes": {"50 to 75 °C": "no growth of Ru, with solid RuO2 favoured", "100 °C": "no growth of Ru, with solid C favoured", "125 to 200 °C": "no growth of Ru, with solid RuO2 favoured", "225 °C": "no growth of Ru", "250 to 650 °C": "self-limited growth"}, "°C": [100, 150, 200, 250, 300, 350, 400], "Ru in a cycle": [0, 0, 0, 1.1, 1.3, 1.1, 0.71], "Ru from the precursor alone, with no sink for its carbon": [0, 0, 0, 0, 0, 0, 0], "Ru from the precursor alone, if its residues can form solids, and its carbon graphite, with no barrier": [0, 0, 0, 0, 1.6, 4.0, 42], "earlier_cycles_that_did_grow_where_the_last_doesn't,_if_ten_or_more": {"225 °C": 10}, "C left in broken ligands by its first dose": [21, 20, 20, 20, 19, 19, 19], "at_225_°C_where_the_cycles_give_no_growth": {"left_on_each_nm2": {"O*": 8.4, "CH2C(C)CHC*": 3.0, "H*": 0.39, "CO*": 0.37}, "most_limiting_step": "CH2C(C)CHC* → CH2CCHC* + C*, in the dose and purge of O2. Its barrier on the bare face is 1.55 eV. Made ten times faster both ways, it raises the growth a few cycles later from 0.13 to 1, the most of 50 tried that pile up no residue. Over the last 20 of 200 more cycles the mean growth is 1 with that haste, and 0.13 without."}}, "optB88-vdW": {"outcomes": {"50 to 175 °C": "no growth of Ru, with solid RuO2 favoured", "200 °C": "no growth of Ru", "225 to 625 °C": "self-limited growth", "650 °C": "no growth of Ru"}, "°C": [100, 150, 200, 250, 300, 350, 400], "Ru in a cycle": [0, 0, 0.039, 1.2, 1.2, 0.93, 0.84], "Ru from the precursor alone, with no sink for its carbon": [0, 0, 0, 0, 0, 0, 0], "Ru from the precursor alone, if its residues can form solids, and its carbon graphite, with no barrier": [0, 0, 0, 1.2, 3.9, 30, 380], "C left in broken ligands by its first dose": [18, 18, 18, 18, 18, 18, 18], "at_200_°C_where_the_cycles_give_no_growth": {"left_on_each_nm2": {"O*": 7.8, "CH2C(C)CHC*": 3.2, "CO*": 0.19, "CCHCHC*": 0.11}, "most_limiting_step": "CH2C(C)CHC* → CH2CCHC* + C*, in the dose and purge of O2. Its barrier on the bare face is 1.52 eV. Made ten times faster both ways, it raises the growth a few cycles later from 0.039 to 0.3, the most of 46 tried that pile up no residue. Over the last 20 of 200 more cycles the mean growth is 0.41 with that haste, and 0.039 without."}}, "RPBE": {"outcomes": {"50 to 300 °C": "no growth of Ru, with solid RuO2 favoured", "325 to 650 °C": "etching"}, "°C": [100, 150, 200, 250, 300, 350, 400], "Ru in a cycle": [0, 0, 0, 0, -0.024, -1.0, -1.1], "Ru from the precursor alone, with no sink for its carbon": [0, 0, 0, 0, 0, 0, 0], "Ru from the precursor alone, if its residues can form solids, and its carbon graphite, with no barrier": [0, 0, 0, 0, 0, 0, 0], "C left in broken ligands by its first dose": [0, 0, 0, 0, 0, 0, 0], "at_300_°C_where_the_cycles_give_no_growth": {"left_on_each_nm2": {"O*": 14}}}, "rev-vdW-DF2, if every adsorbate crowds every other": {"50 to 225 °C": "no growth of Ru, with solid RuO2 favoured", "250 to 425 °C": "no growth of Ru, with solid C favoured", "450 to 650 °C": "self-limited growth, with solid C favoured"}}, "one_simulated_cycle": {"about": "Cycle 3 of rev-vdW-DF2's simulation at 325 °C, on each nm². Only the largest amounts are given.", "doses": [{"dose": "Ru(EtCp)(dmpd)", "gases_given_off_less_taken_up": {"H2(g)": 6.0, "Ru(EtCp)(dmpd)(g)": -1.1}, "left_after_its_purge": {"O*": 3.9, "CCHCHC*": 2.6, "CH2C(C)CHC*": 0.71, "CH3C(C)CHC(C)C*": 0.34, "CCHCHC(C)CHC*": 0.18}}, {"dose": "O2", "gases_given_off_less_taken_up": {"O2(g)": -24, "CO2(g)": 18, "H2(g)": 4.0, "H2O(g)": 0.74}, "left_after_its_purge": {"O*": 16}}, {"dose": "CH3OH", "gases_given_off_less_taken_up": {"H2(g)": 640, "CH3OH(g)": -320, "CO(g)": 300, "CO2(g)": 15, "H2O(g)": 0.058, "HCHO(g)": 0.025}, "left_after_its_purge": {"O*": 3.9, "C*": 2.9}}]}, "simulated_window_up_to_400_°C": {"rev-vdW-DF2": "225 to 400 °C", "r²SCAN+rVV10": "250 to 400 °C", "optB88-vdW": "225 to 400 °C", "RPBE": "none", "agreement": "The functionals disagree on whether there is one.", "rev-vdW-DF2, if every adsorbate crowds every other": "none", "what the precursor's own deposition leaves of each window if its carbon can also become graphite with no barrier": {"rev-vdW-DF2": "225 °C", "r²SCAN+rVV10": "250 °C", "optB88-vdW": "225 °C"}, "caveat": "Within rev-vdW-DF2's window, a long dose of the precursor by itself favours solid C. It might go on decomposing on that solid, which the model can't show, so a real window may end far lower.", "solids_within_a_cycle": "At 325 °C rev-vdW-DF2 favours solid C after Ru(EtCp)(dmpd), by 0.80 eV an atom; and RuO2 after O2, by 0.66 eV an atom; and C after CH3OH, by 0.33 eV an atom. The model keeps such atoms on top, for another dose to remove, so a real film may be less pure, or that solid."}}